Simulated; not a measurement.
{"formula": "Mo3Zn3C", "space_group": "Fd-3m", "property": "orbital make-up of the electronic states", "method": {"name": "r²SCAN, with Löwdin's projections of the states", "program": "our DFT code", "known_error": "In our tests on 61 crystals, our DFT code and VASP agreed within 0.05 eV on a centre and 1 point on a share nine times in ten, but another choice of orbitals often changes a share by 10 to 60% of itself, and typically moves a centre by 0.1 eV, or by 0.3 for an early metal's d and 0.7 for a metal's p."}, "notes": ["Our DFT code projects the states on free atoms' orbitals, made orthogonal by Löwdin's method, and our own script averages over energy, so counts and shares are approximate.", "A shell's centre is the mean energy of the middle 80% of its filled states, over all its element's atoms, and its marks are the means around their 10% and 90% points. Its count includes its share of the bonds, so a formally empty shell has one too.", "In our tests against measurement (in arXiv:1505.05245 and arXiv:2007.11150), r²SCAN put the d states of Zn and Cd 1.6 to 3.2 eV too high.", "Energies are from the Fermi level, and states are counted down to −17 eV. A shell may have gaps between its marks, so its centre is a mean and needn't be a level. Weight in a distant band can pull a mark far out, and the centre too.", "Densities of states are of both spins, and are converged to about 5%, except beside narrow peaks and in dips. Those at the Fermi level are averaged over about 0.1 eV, so beside a steep edge they take in its tail.", "The rest of the states lies in shells that aren't named, such as most elements' outer s, or in no orbital, as between the atoms. Most metals' empty p shells aren't projected on, so their neighbours' counts and shares take in part of that weight."], "caution": "The crystal's structure or ground state is in some doubt; see the notes after the results.", "structure": {"origin_choice": 2, "cell": {"a": 11.314}, "sites": [["Mo", "48f", 0.4363, 0.125, 0.125], ["Zn", "16c", 0, 0, 0], ["Zn", "32e", 0.2094, 0.2094, 0.2094], ["C", "16d", 0.5, 0.5, 0.5]], "relaxed_in": "r²SCAN", "starting_structure": "a calculated one from the Alexandria database"}, "values": {"filled_shells": {"Mo 4d": {"electrons_per_atom": 5.4, "centre_eV": -2.82, "lower_mark_eV": -6.7, "upper_mark_eV": -0.7}, "Zn 3d": {"electrons_per_atom": 9.9, "centre_eV": -7.74, "lower_mark_eV": -8.4, "upper_mark_eV": -7.0}, "C 2p": {"electrons_per_atom": 3.2, "centre_eV": -4.94, "lower_mark_eV": -6.6, "upper_mark_eV": -2.4}}, "states_at_the_fermi_level_per_eV_per_atom": 0.12, "mean_states_per_eV_per_atom_in_ranges_from_the_fermi_level": {"−1.5 to 0 eV": 0.56, "−0.3 to 0 eV": 0.3, "0 to 0.3 eV": 0.22, "0 to 1.5 eV": 0.59}, "shares_at_the_fermi_level_percent": {"Mo 4d": 81, "C 2p": 3, "Zn 3d": 2, "the rest": 13}, "states_at_the_fermi_level_per_eV_per_atom_of_its_element": {"Mo 4d": 0.22, "Zn 3d": 0.005, "C 2p": 0.028}}, "ground_state": {"method": "r²SCAN", "program": "our DFT code", "energy_above_hull_meV_per_atom": 0, "magnetic_order": "none"}, "notes_on_the_results": {"notes": ["Within 1.5 eV of the Fermi level the density of states, per eV and atom and averaged over about 0.1 eV, is highest (1.03) at +0.95 eV. It stays above half of that from +0.33 to +1.28 eV. Within 1.5 eV of the Fermi level it is lowest (0.12) at +0.05 eV.", "The remaining notes are on the crystal's structure and ground state.", "The ground state's bands, in r²SCAN, touch or overlap only slightly, and that functional can close a real gap."]}, "run_times": {"this_property": ["Our DFT code, r²SCAN single point with density of states (28 atoms, 6×6×6 k-mesh, 10×10×10 k-mesh for the density of states): 54 s on 16 vCPUs (Intel Xeon)."]}}